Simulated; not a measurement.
{"formula": "ScNb2B6", "space_group": "P6/mmm", "property": "relaxed structure and formation energy", "method": {"name": "r²SCAN", "program": "dft", "known_error": "On alloys and other crystals with few anions or none in our tests, it missed measured formation enthalpies by 0.05 eV per atom and volumes by 1.5% on average. Its competing phases and elements may have used any of our builds. Put on one zero, their energies agreed within 0.13 meV per atom in nine of ten, but about one magnetic run in fifty ended in another state."}, "notes": ["A learned potential took the relaxation's first steps, and DFT finished it. No distortion of lower symmetry was looked for, except any that an order of spins or orbitals brings, so the crystal may be unstable against one.", "The hull is built from a list of measured and predicted phases of these elements, in the same method. Most of those were relaxed by a learned potential and then loosely by DFT, which in a few left the potential's cell as it was.", "In our tests the cohesive energies of 22 transition metals missed by 0.4 eV per atom on average, and a compound carries its elements' errors in proportion.", "The states at the Fermi level are averaged over about 0.1 eV.", "The formation energy is relative to hcp Sc (ferromagnetic in r²SCAN, unlike the real metal; the moments lower that metal by about 40 meV per Sc atom), bcc Nb and α-rhombohedral B.", "Our list of phases has no other structure of this formula, so none was compared."], "structure": {"cell": {"a": 5.37, "c": 3.372}, "sites": [["Sc", "1a", 0, 0, 0], ["Nb", "2c", "1/3", "2/3", 0], ["B", "6k", 0.3337, 0, 0.5]], "relaxed_in": "r²SCAN", "before_relaxation": {"source": "a calculated one from the Alexandria database", "space_group": "P6/mmm", "cell": {"a": 5.393, "c": 3.377}, "sites": [["Sc", "1a", 0, 0, 0], ["Nb", "2c", "1/3", "2/3", 0], ["B", "6k", 0.3333, 0, 0.5]]}}, "values": {"formation_energy_eV_per_atom": -0.899, "energy_above_hull_meV_per_atom": 1, "cohesive_energy_eV_per_atom": 6.9, "band_gap_eV": 0.0, "states_at_fermi_level_per_eV_per_atom": 0.22, "unenhanced_sommerfeld_coefficient_mJ_per_K2_per_mol_of_atoms": 0.51, "density_g_per_cm3": 5.83, "volume_Å3_per_atom": 9.36, "magnetic_order": "none", "dimensions_of_bonding": 3, "is_polar": false, "nearest_neighbours_Å": {"B–B": 1.79, "Nb–B": 2.46, "Sc–B": 2.46}, "neighbours": {"Sc": "12 B at 2.46 Å, 6 Nb at 3.10 Å and 2 Sc at 3.37 Å", "Nb": "12 B at 2.46 Å, 3 Sc at 3.10 Å and 5 Nb (3 at 3.10 and 2 at 3.37 Å)", "B": "3 B at 1.79 Å, 4 Nb at 2.46 Å and 2 Sc at 2.46 Å"}, "lowest_mixture_of_other_formulas": [{"formula": "ScNb3B8", "space_group": "P6/mmm", "share_of_atoms": 0.667, "formation_energy_eV_per_atom": -0.865, "structure_is_from": "our own calculations"}, {"formula": "ScNbB4", "space_group": "P6/mmm", "share_of_atoms": 0.333, "formation_energy_eV_per_atom": -0.97, "structure_is_from": "our own calculations"}], "energy_above_that_mixture_meV_per_atom": 1}, "notes_on_the_results": {"notes": ["The relaxed crystal is itself among the listed phases, one from Alexandria.", "No lower state came from starting with parallel spins."]}, "run_times": {"relaxation_and_ground_state": ["The learned potential PET-MAD, first guess at the structure, which DFT may not use (9 atoms): 10 s on 4 vCPUs (Intel Xeon).", "r²SCAN single point, 5 runs (9 atoms): from 3 s (175 k-points, spin-polarised) to 9 s (539 k-points, spin-polarised, light settings) on 4 vCPUs, summing to 26 s.", "r²SCAN relaxation (9 atoms, 539 k-points, 9 steps): 18 s on 4 vCPUs (Intel Xeon).", "r²SCAN relaxation (9 atoms, 1,215 k-points, 4 steps): 6 s on 16 vCPUs (Intel Xeon).", "r²SCAN single point with band energies (9 atoms, 768 k-points, bands at 204 k-points): 7 s on 4 vCPUs (AMD EPYC).", "Together these used 5.7 vCPU-minutes."]}}